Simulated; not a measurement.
{"formula": "Mg14NiFeO16", "space_group": "P4/mmm", "property": "altermagnetism and spin splitting", "method": {"name": "r²SCAN+U (U = 2.4 eV on Ni and 2.5 eV on Fe)", "program": "dft", "known_error": "Its classing of a given order agreed with a second analysis for all 137 antiferromagnets in our tests, so it is as sure as the calculated order and structure."}, "notes": ["In the calculated order, spins are opposed in all of the Fe–Fe pairs at 4.20 Å and in all of the Ni–Ni pairs at 4.20 Å. The real crystal's pattern can be another.", "The remaining notes are on the crystal's structure and ground state.", "In our tests on oxides, the gap in r²SCAN with a U missed measured ones by 0.5 eV on average, and was about as often too wide as too narrow.", "r²SCAN+U can choose the wrong magnetic order, or give one to a crystal that really has none."], "caution": "The crystal's structure or ground state is in some doubt; see the notes after the results.", "structure": {"cell": {"a": 8.44, "c": 4.2}, "sites": [["Mg", "2e", 0, 0.5, 0.5], ["Mg", "4k", 0.2495, 0.2495, 0.5], ["Mg", "4l", 0.2485, 0, 0], ["Mg", "4n", 0.2471, 0.5, 0], ["Ni", "1b", 0, 0, 0.5], ["Fe", "1d", 0.5, 0.5, 0.5], ["O", "1a", 0, 0, 0], ["O", "1c", 0.5, 0.5, 0], ["O", "2f", 0, 0.5, 0], ["O", "4j", 0.2502, 0.2502, 0], ["O", "4m", 0.2502, 0, 0.5], ["O", "4o", 0.2436, 0.5, 0.5]], "relaxed_in": "r²SCAN+U (U = 2.4 eV on Ni and 2.5 eV on Fe)", "starting_structure": "a calculated one from the Materials Project"}, "values": {"is_altermagnet": false, "largest_spin_moment_within_a_sphere_μB": 3.43}, "ground_state": {"method": "r²SCAN+U", "program": "dft", "energy_above_hull_meV_per_atom": 10, "magnetic_order": "antiferromagnetic"}, "notes_on_the_results": {"notes": ["It isn't an altermagnet, since a translation takes one spin's atoms to the other's, which makes the two spins' bands the same at every k-point. None of the orders that were searched is one.", "The remaining notes are on the crystal's structure and ground state.", "The lowest calculated mixture of competing phases rests on the fitted energy of Ni, with which that metal's compounds are usually off by 0.1 eV for each of its atoms, and seldom by over 0.3. Alloys and other metal-rich compounds of Ni are left out in r²SCAN+U, and one of them might lower the mixture."]}}